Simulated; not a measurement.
{"formula": "Ba3GeO5", "space_group": "P-43m", "property": "electric field gradients and quadrupole couplings", "method": {"name": "r²SCAN", "program": "dft", "known_error": "In our tests on 74 crystals, 83 quadrupole couplings of various elements lay typically 10% from the measured ones, and within 25% four times in five, though small ones can be far off."}, "notes": ["The gradients are for atoms at rest. Vzz is the tensor's principal value of largest size. A coupling is the size of eQVzz/h, for the isotope's tabulated quadrupole moment Q (Stone, IAEA, INDC(NDS)-0833, 2021). A site's number counts its element's sites in the structure's order.", "The remaining notes are on the crystal's structure and ground state.", "The gap in r²SCAN is typically 20 to 30% too narrow, by our tests."], "structure": {"cell": {"a": 5.57}, "sites": [["Ba", "3c", 0, 0.5, 0.5], ["Ge", "1a", 0, 0, 0], ["O", "1b", 0.5, 0.5, 0.5], ["O", "4e", 0.1828, 0.1828, 0.1828]], "relaxed_in": "r²SCAN", "starting_structure": "a calculated one from the Open Quantum Materials Database"}, "values": {"sites": {"Ba": {"Vzz_1e21_V_per_m2": -9.81, "asymmetry": 0.0, "isotope": "137Ba", "quadrupole_coupling_size_MHz": 56.0, "highest_NQR_line_MHz": 28.0}, "Ge": {"Vzz_1e21_V_per_m2": 0.0}, "O1": {"Vzz_1e21_V_per_m2": 0.0}, "O2": {"Vzz_1e21_V_per_m2": 7.59, "asymmetry": 0.0, "Vzz_axis": "along ⟨111⟩ (towards a neighbouring Ge)", "isotope": "17O", "quadrupole_coupling_size_MHz": 4.7, "highest_NQR_line_MHz": 1.41}}}, "ground_state": {"method": "r²SCAN", "program": "dft", "energy_above_hull_meV_per_atom": 73, "magnetic_order": "none"}, "notes_on_the_results": {"notes": ["By Löwdin's projections, O2's p orbital along the axis of Vzz holds 1.54 electrons, and the two across it 1.75 each on average. These counts move charge from anions to cations, so they compare only between sites with like neighbours, and to about 0.03 electron. In our tests such counts followed large changes of a gradient, but not always those of about 10%.", "The remaining notes are on the crystal's structure and ground state.", "The crystal lies 73 meV per atom above another structure of this formula, one from the Materials Project in space group P4/ncc."]}, "run_times": {"this_property": ["r²SCAN single point with electric field gradients (9 atoms, 256 k-points): 8 s on 4 vCPUs (AMD EPYC).", "r²SCAN single point (9 atoms, 256 k-points): 11 s on 4 vCPUs (AMD EPYC).", "Together these used 76 vCPU-seconds."]}}